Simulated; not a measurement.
{"property": "core-level binding energies and their shifts (XPS)", "surface": "Si(100)-(2×1), with one OH and one H on each dimer, and every OH on the same side of the row", "species": "Br2 (bromine), after a reaction on the surface. It is split into 2 × Br (bonded to the surface's Si). Within the adsorbate 1 Br–Br bond opened. Within the slab 1 Si–Si bond opened.", "structure_from": "r²SCAN+rVV10 in our DFT code relaxed it, after a search with a learned potential. That search was for the whole adsorbate and met this product on the way, so other products may lie lower, and the barrier to it wasn't calculated. In that functional it lies at -2.89 eV from the clean slab and the free adsorbate.", "series": ["Core levels of the products of the adsorption of the halogens on Si(100)-(2×1), with one OH and one H on each dimer, and every OH on the same side of the row, changing the halogen", "Core levels of the products of the adsorption of Br2 on Si(100), changing how the surface is ended"], "slab": "The slab was cut from the bulk crystal, with 7 atomic layers and an H-capped back. The lowest 2 layers and their H are held. The best arrangements from annealing with the learned potential PET-MAD-S were at most 0.01 eV lower in DFT. Here its cell has 56 Si, 24 H, 4 O and 2 Br in all, on 1.18 nm², which makes 0.85 of the added species per nm². The clean face is metastable, as a rearranged form of a slab of 84 atoms lies about 0.8 eV lower in r²SCAN+rVV10.", "definition": "A binding energy is the energy that takes one electron out of that atom's core shell, with the other electrons relaxed and the nuclei held, as in the main line of an X-ray photoelectron spectrum (XPS). It counts from the clean face's vacuum level, with the substrate's own lines held where they are on the clean face, as spectra are aligned in practice. A measured spectrum counts from the sample's Fermi level, and so lies several eV lower, so it's the distances between the lines here, the substrate's included, that compare with one. A shift is this line less the other, so that a positive one is a higher binding energy. Its initial-state part is the change in the depth of the shell's Kohn–Sham level without a hole, and its final-state part is the rest, which is negative where the hole is better screened. Satellites, multiplets and vibrations are left out.", "method": "Plane-wave PAW DFT in VASP 6.6.1, in r²SCAN, HSE06 and PBEsol, all on that one structure, with a cutoff of 450 eV, real-space projectors, Gaussian smearing of 0.05 eV, a shifted 2×2 mesh, and the Coulomb kernel cut off across the vacuum. The PAW files are Si_GW, H, O and Br_GW. Each energy is the difference of two self-consistent total energies, with and without the hole (ΔSCF). The hole is spherical and has no spin, and the rest of the core is frozen. The runs have no spin. The electron leaves the slab. Our own classical correction turns the thin slab, with a hole in every cell, into a thick solid with one hole. It treats the hole as a charge in a layered dielectric (after Komsa and Pasquarello, Phys. Rev. Lett. 110, 095505, 2013), whose permittivity is the slab's own answer to a field in r²SCAN. With a hole the bands' fillings are held, with few or no empty bands, so VASP's warnings of too few bands and of their order are expected. The energy is minimised until a step gains under 3 meV, or for at most 16 steps (twice, if those still gain over 30), in PBEsol from the ground state's orbitals, and then in each other functional from the last one's. That aims at the state which grows out of the ground state, though where the hole pulls an empty level down, electrons can drift into it. HSE06 took one point of that mesh, plus r²SCAN's change from there to the whole mesh. Charges are Bader's, from critic2, and count the hole's own. They're only a rough guide to a shift, since a hole makes its atom's basin swell, and the border between two atoms of one element moves easily. So a species' gain of Bader electrons overstates what the hole draws from the slab, most of all where its atom is bonded to the surface. A bond here is a distance within about 0.4 Å of the sum of two covalent radii.", "scale": "The calculation gives only differences, so each functional is made to match one measured line of each element, which no shift depends on: Br 3d5/2 at 77.36 eV in HBr gas (as given by Beach, 1985); Si 2p3/2 at 107.1 eV in SiH4 gas (our estimate from the 107.3 eV that Ozaki et al., 2016 give for Si 2p, which we take for the doublet's centre).", "known_errors": "Our lab check was on bare and ended faces of Si, Ge, diamond and SiC, small organic molecules on Si and Ge, and bare III–V faces. r²SCAN missed 31 measured shifts between two lines of one element in one sample by 0.12 eV on average, or 25% of their mean size (HSE06 by 0.12 eV and PBEsol by 0.14 eV), and by 0.6 at most, and had the right sign in 24 of the 25 of 0.2 eV or more. It missed 6 distances between lines of unlike elements by 0.17 eV on average, or 0.06% (HSE06 by 0.16 eV and PBEsol by 0.24 eV), and by 0.3 at most. In a change of those from one species or surface to another it missed by 0.23 eV, or 25% of the changes' mean size. That met our own marks. It had no case like this one, with such a species on this sort of substrate, so these values' errors may be larger. On the molecules by which we chose the PAW files, r²SCAN's shifts differed on average from those of all-electron PySCF, whose whole core relaxes, by 0.08 eV for Br (3%; 4 molecules; 0.01 eV in the final-state part alone) and 0.18 eV for Si (7%; 6 molecules; 0.11 eV in the final-state part alone). In tests on a few insulators and semiconductors, a line moved by 0.03 eV on average and 0.16 at most with the holes twice as far apart, at the same coverage (21 holes, in PBEsol); by 0.03 eV on average and 0.10 at most with a thicker slab (9 holes, in PBEsol); by 0.01 eV on average and 0.08 at most with a finer k-mesh (15 holes, in PBEsol); by 0.03 eV on average and 0.13 at most with a cutoff of 600 eV and exact projectors (9 holes, in r²SCAN). No shift of a surface species from a free molecule was checked against measurements, and such a one also has the error of the face's vacuum level. The lines are for this coverage, and include the field of the species in the other cells. In three PBEsol tests outside metals, a quarter of the coverage moved a line by 0.14 to 0.37 eV, or 14 to 27% of the species' change to the vacuum level. A line also depends on its structure: bonds 0.02 Å shorter moved one molecule's Hf 4f by 0.22 eV.", "substrate": {"about": "Its own lines are of a hole on one atom near the clean slab's middle, which is only 6 Å under its outermost atoms, moved by their initial-state shifts to the mean of that element's atoms there.", "binding_energy_eV": {"Si 2p3/2": {"r²SCAN": 103.57, "HSE06": 103.68, "PBEsol": 103.71}}, "standard_deviation_of_those_atoms'_levels_in_r²SCAN_eV": {"Si": 0.15}, "electronic_permittivity_in_the_slab's_middle_in_r²SCAN": 11.2, "change_of_the_vacuum_level_from_the_clean_face's_in_r²SCAN_eV": 0.38}, "lines": [{"line": "Br 3d5/2", "atom": "Br1", "which_is": "Br, bonded to Si of the surface", "atoms_like_it_with_itself": 2, "bond_lengths_ang": {"surface Si": [2.25]}, "height_over_the_clean_face's_outermost_heavy_atom_ang": 0.2, "binding_energy_eV": {"r²SCAN": 73.98, "HSE06": 73.98, "PBEsol": 73.93}, "shifts": [{"from": "free Br2's Br bonded to Br", "eV": {"r²SCAN": -3.49, "HSE06": -3.47, "PBEsol": -3.54}, "initial-state_part_in_r²SCAN_eV": -1.3, "final-state_part_in_r²SCAN_eV": -2.19}], "in_r²SCAN": {"bader_charge_without_and_with_the_hole_e": [-0.69, 0.01], "species'_gain_of_bader_electrons_with_the_hole": 0.28, "correction_for_the_hole's_images_already_included_eV": 2.59}}, {"line": "Si 2p3/2", "atom": "Si2", "which_is": "surface Si bonded to O and 2 Si, and to Br of the species", "atoms_like_it_with_itself": 1, "bond_lengths_ang": {"O": [1.65], "Si": [2.33, 2.35], "species Br": [2.25]}, "height_over_the_clean_face's_outermost_heavy_atom_ang": -1.5, "binding_energy_eV": {"r²SCAN": 105.31, "HSE06": 105.42, "PBEsol": 105.26}, "shifts": [{"from": "the substrate's own line", "eV": {"r²SCAN": 1.74, "HSE06": 1.74, "PBEsol": 1.55}, "initial-state_part_in_r²SCAN_eV": 1.17, "final-state_part_in_r²SCAN_eV": 0.57}], "in_r²SCAN": {"bader_charge_without_and_with_the_hole_e": [1.22, 0.38], "correction_for_the_hole's_images_already_included_eV": 2.42}}, {"line": "Si 2p3/2", "atom": "Si3", "which_is": "surface Si bonded to H and 2 Si, and to Br of the species", "atoms_like_it_with_itself": 1, "bond_lengths_ang": {"H": [1.49], "Si": [2.35, 2.35], "species Br": [2.27]}, "height_over_the_clean_face's_outermost_heavy_atom_ang": -1.6, "binding_energy_eV": {"r²SCAN": 104.68, "HSE06": 104.8, "PBEsol": 104.68}, "shifts": [{"from": "the substrate's own line", "eV": {"r²SCAN": 1.11, "HSE06": 1.12, "PBEsol": 0.97}, "initial-state_part_in_r²SCAN_eV": 0.8, "final-state_part_in_r²SCAN_eV": 0.31}], "in_r²SCAN": {"bader_charge_without_and_with_the_hole_e": [1.11, -0.01], "correction_for_the_hole's_images_already_included_eV": 2.4}}], "agreement_of_the_functionals": {"shifts_whose_sign_they_agree_on": 3, "shifts_whose_sign_they_disagree_on": 0, "their_mean_span": "0.14 eV, or 6% of the shifts' mean size"}, "clean_face's_top_atoms'_binding_energies_in_r²SCAN_eV": ["Si bonded to O and 3 Si, 1.5 Å deep: 104.55", "Si bonded to H and 3 Si, 1.5 Å deep: 103.77", "Si bonded to 4 Si, 2.8 Å deep: 103.48"], "structure": {"about": "In Å, with z along the outward normal. The atoms with lines are numbered, and the rest of the species and the slab's nearest atoms follow.", "cell_ang": [[10.872, 0.0, 0.0], [0.0, 10.872, 0.0], [0.0, 0.0, 22.0]], "atoms": ["Br1 0.00 0.00 0.00", "Si2 -0.98 1.09 -1.70", "Si3 2.26 -2.10 -1.78", "Br 2.45 -2.26 0.47", "H 3.29 -3.14 -2.09", "O -2.10 2.08 -1.00", "H -1.79 2.70 -0.34", "Si -2.21 -0.42 -2.98", "Si 0.57 2.35 -2.93", "Si 0.44 -3.08 -2.91", "Si 3.23 -0.28 -2.91", "H 4.15 -3.95 0.08", "H -2.97 -1.31 0.37", "O 4.65 -4.75 -0.16", "Si 4.63 -1.69 -4.22", "Si 1.83 -4.47 -4.25"]}, "run_times": ["the ground state of a slab in VASP, in PBEsol and then r²SCAN, with its answer to a field (86 atoms): 465 s on 16 vCPUs (AMD EPYC).", "the ground state of a slab in VASP, in PBEsol and then r²SCAN and then HSE06 (86 atoms): 471 s on 16 vCPUs (AMD EPYC).", "a core hole of a slab in VASP, in PBEsol and then r²SCAN, 3 runs (86 atoms): 243 to 393 s each on 16 vCPUs (AMD EPYC).", "a core hole of a slab in VASP, in PBEsol and then r²SCAN and then HSE06, 3 runs (86 atoms): 315 to 370 s each on 16 vCPUs (AMD EPYC, Intel Xeon)."]}